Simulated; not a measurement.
{"title": "Selective deposition: binding and first reactions of H₂ [hydrogen] on bare Mo(110)", "notation": "A star marks what is bound to the surface.", "series": [{"series": "Selective deposition: H₂ [hydrogen] on each surface", "what_changes": "the surface"}, {"series": "Selective deposition: each co-reactant on bare Mo(110)", "what_changes": "the co-reactant"}], "method": {"slab": "The slab was cut from the bulk crystal, with 4 atomic layers. The lowest 2 are held at the bulk's places. For this record DFT relaxed all but the 32 held atoms of the slab's 64 (Mo₆₄), in a periodic cell of 10.89 by 10.89 Å at 109° (1.12 nm²) that is 22.5 Å high.", "dft": "Plane-wave PAW DFT, with a cutoff of 510 eV (around which the plane waves fade out), a 3×3 mesh of k-points centred on Γ, Gaussian smearing of 0.2 eV and a dipole correction. Each gas is one molecule in a box, at the same cutoff. Structures were converged on r²SCAN+rVV10's own forces, to 0.03 eV/Å unless a doubt says otherwise, by our optimiser, in which a learned potential only chooses the next point. Each energy is then a single point with a search for lower electronic states, magnetic ones included. The values in optB88-vdW, rev-vdW-DF2 and RPBE are such single points on r²SCAN+rVV10's structures, and not those methods' own minima or saddles. RPBE has no dispersion term, so can put a state that dispersion binds, as it does a large adsorbed molecule, far too high. The values on a finer k-mesh are single points on the same structures.", "search_for_poses": "Poses of the whole molecule were proposed by the learned potential PET-MAD-S 1.6.0 and another learned potential, from 208 starts and by brief heating. DFT relaxed 6 of the lowest. The bound state is the lowest that stayed whole, of those and of the reactions' own starts, and a lower one may exist.", "search_for_reactions": "The sorts of reaction were chosen by rule, from the molecule's groups and the face's sites. Each was searched with the potential PET-MAD (PET-MAD-S 1.6, learned from r²SCAN without spin), with D3(BJ) added, from many docked starts at a few sites of each kind and from the lowest poses, by climbing from half-made bonds and by driving them. DFT followed the likeliest paths of the likeliest sorts, going by their tops and by how firmly their products are held. A product is its own path's, and a lower one may lie at another site. A saddle has a negative curvature in DFT, and was followed down on both sides. No barrier was searched for between the gas, the bound state and a path's own start. A lower path, or another reaction altogether, may exist.", "warnings": "The optimiser's points go through the program's interface for dynamics, which can warn of a trajectory's energy whenever the search jumps to an unrelated structure. A real change of electronic state at a given structure shows against its single point, and is then listed as a doubt.", "states": "All of these are r²SCAN+rVV10's, unless a key names another method. An atom's number is its place in the cell, and a bonded neighbour is any atom within about 1.3 times the sum of the covalent radii, which at a saddle can be a mere contact. Energies count from the surface before the step, with any arriving gas far away. An imaginary wavenumber is from DFT's curvature along a direction that the optimiser's model gave, so its size is a lower limit. Where a molecule has no bound empty level, its LUMO is a state of its box. A d band's centre is taken from 10 eV below the Fermi level to 5 eV above. The dipole is the whole cell's, and is positive where its positive end is on top. Lists of vibrations hold the other atoms still, and so can give a smaller imaginary one. Positions are those of the molecule and the atoms that hold it, with the vacuum along +z."}, "known_errors": ["This method's transition states missed our check against measurements: r²SCAN+rVV10 put 18 of 19, mostly of small molecules on silicon and metals, lower against the gas than experiments do, and was off by 0.38 eV on average (76% of their mean size, or 3.7 decades in a rate at 250 °C), and rev-vdW-DF2 by 0.30 eV (59%). A second check judged r²SCAN+rVV10's mean errors by pass marks that we fixed beforehand. Its measurements are mostly of small molecules, and its desorptions mostly of weakly bound ones, near 200 K. The 55 free-energy barriers to desorption from metals were 22% off, mostly too high, which passes, but is no better than guessing one value for all (rev-vdW-DF2 was 30% off, mostly too low, and misses). Without Au and Ag r²SCAN+rVV10's error is 32%, which would miss. The 31 on bare oxides and graphite were 18% off, which passes (rev-vdW-DF2 was 29% off, and misses). The 20 prefactors of desorption were 1.5 decades off, mostly too high, which only just passes, but is no better than guessing one value for all. The 16 free-energy barriers to a first reaction on metals were 26% off, mostly too low, which misses (rev-vdW-DF2 was 26% off, mostly too low, and misses). The 14 free-energy barriers to a layer's decomposition on metals were 51% off, mostly too high, which misses, and is no better than guessing one value for all (rev-vdW-DF2 was 50% off, and misses). The worst was four times too high, in a perfect layer that left its fragments no free site, and 3 more layers gave no value. The 10 chances that a precursor reacts at a collision were 4.2 decades off, too high in 8, which misses, and is no better than guessing one value for all (rev-vdW-DF2 was 4.0 decades off, too high in 8, and misses). About half of those references are our estimates from the dose that saturates a face, whereas the calculation is for its best site. The 12 chances that H₂ or CH₄ reacts at a collision with a metal were 1.6 decades off, too high in 12, which passes (rev-vdW-DF2 was 1.0 decades off, too high in 10, and passes). The 43 full layers' densities were 27% off, which misses. On metals the outcome was right for 42 of 43 molecules that react on heating, and 18 of 27 that leave whole, which misses. Another 5 of its slowest cases hadn't ended. No rate was checked for a precursor of Mo, Ru or Hf, on a native oxide, or for any precursor on a layer.", "In r²SCAN+rVV10, 39 bound states moved by 0.02 eV on average (1% of the binding), and by 0.2 eV at most. The tops of 34 fastest reactions moved by 0.11 eV (11% of the barrier): four were lower by 0.1 to 0.5 eV, and three were higher, the worst by 0.8 and 1.2 eV. Once a slower reaction's top fell by 0.5 eV, which made it the fastest. Both searches share their potentials and their rules for sites, so they can miss the same path.", "Outside the rates, energies are electronic ones, extrapolated to no smearing, with no zero-point, thermal or entropy terms and no spin–orbit coupling. They hold for this slab and coverage, and the slab's size wasn't varied for this case.", "The face is one ideal slab, without steps, defects or impurities other than any that its description names, and it carries one such molecule in each cell.", "These are calculated steps on ideal slabs, and no forecast of whether or where a film grows, even where the methods agree. A rule that we built on such steps called 22 of 50 published cases of selective deposition rightly (44%), where always saying “no selectivity” gets 25."], "binding": {"value": {"quantity": "adsorption energy, which is negative where it binds. With its sign turned it's the barrier to desorption, if none lies in the way of adsorption", "eV": {"r²SCAN+rVV10": -0.5, "optB88-vdW": -0.35, "rev-vdW-DF2": -0.4, "RPBE": -0.2, "r²SCAN+rVV10 on a finer k-mesh": -0.52}, "agreement": "The slab's 3 methods with dispersion agree on the sign, and span 0.15 eV, or 30% of r²SCAN+rVV10's value. RPBE, without dispersion, has the same sign as r²SCAN+rVV10."}, "relaxed_poses_above_the_lowest_in_r²SCAN+rVV10_eV": "0.00 (it reacted), 0.00 (it reacted), 0.12 (it reacted), 0.93, 0.93, 1.39. These are the relaxations' own energies, before any search for a lower magnetic state.", "held_by": "2 bonds between its H and the face's Mo", "shortest_distances_Å": {"its H to the face's Mo": 1.88}, "its_most_stretched_bond": "H–H, by 17%", "states": {"the surface alone": {"bonded_neighbours_Å": {"Mo49": "10 Mo at 2.65 to 3.15"}, "bader_charges_e": {"Mo49": -0.07}, "work_function_eV": 4.74, "d_band_centres_from_the_fermi_level_eV": {"Mo49": -0.34}, "dipole_e_Å": 0.08}, "the free molecule": {"bonded_neighbours_Å": {"H65": "H66 0.74", "H66": "H65 0.74"}, "bader_charges_e": {"H65": 0.0, "H66": 0.0}, "homo_lumo_gap_eV": {"r²SCAN+rVV10": 10.91}}, "the bound molecule": {"bonded_neighbours_Å": {"Mo49": "H66 1.88, H65 1.88, 10 Mo at 2.72 to 3.15", "H65": "H66 0.87, Mo49 1.88", "H66": "H65 0.87, Mo49 1.88"}, "bader_charges_e": {"Mo49": 0.09, "H65": -0.09, "H66": -0.09, "sum over the atoms from the gas": -0.17}, "work_function_eV": 4.61, "dipole_e_Å": 0.15}}, "vibrations": {"method": "r²SCAN+rVV10, harmonic, with imaginary wavenumbers written as negative", "moving_atoms": "H2", "zero_point_energy_less_the_reactants_eV": 0.08, "wavenumbers_per_cm": [2542, 1576, 861, 281, 208, 185]}, "positions_Å": "Mo49 3.63 5.13 12.65; H65 3.31 5.42 14.49; H66 3.96 4.84 14.48"}, "reactions": [{"sort": "scission of its H–H bond", "equation": "H₂ → H* + H*", "reacting_bonds": {"where_the_path's_search_began": "with the molecule's H brought to a Mo atom bonded to ten Mo, and its H to a Mo atom bonded to ten Mo", "bonds_to_break": ["H65–H66"], "pairs_that_the_search_drew_together": ["H66–Mo52", "H65–Mo64"]}, "outcome": "One saddle was found on the path.", "values": [{"quantity": "barrier, from the bound molecule to the highest saddle", "eV": {"r²SCAN+rVV10": 0.05, "optB88-vdW": 0.08, "rev-vdW-DF2": 0.07, "RPBE": 0.07, "r²SCAN+rVV10 on a finer k-mesh": 0.05}, "agreement": "The slab's 3 methods with dispersion span 0.03 eV, about a value near zero."}, {"quantity": "energy of the highest saddle, from the reactants apart", "eV": {"r²SCAN+rVV10": -0.45, "optB88-vdW": -0.27, "rev-vdW-DF2": -0.34, "RPBE": -0.14, "r²SCAN+rVV10 on a finer k-mesh": -0.47}, "agreement": "The slab's 3 methods with dispersion agree on the sign, and span 0.18 eV, or 40% of r²SCAN+rVV10's value. RPBE, without dispersion, has the same sign as r²SCAN+rVV10."}, {"quantity": "reaction energy with all the products on the surface, from the reactants apart", "eV": {"r²SCAN+rVV10": -1.62, "optB88-vdW": -1.33, "rev-vdW-DF2": -1.41, "RPBE": -1.15, "r²SCAN+rVV10 on a finer k-mesh": -1.67}, "agreement": "The slab's 3 methods with dispersion agree on the sign, and span 0.29 eV, or 18% of r²SCAN+rVV10's value. RPBE, without dispersion, has the same sign as r²SCAN+rVV10."}], "notes": ["Where two minima follow each other on the path, the saddle between them wasn't located. They can differ in conformation or in bonding.", "In the potential, 10 of the 25 paths that were found reached the product with no saddle."], "states": [{"state": "the path's start", "is": "a minimum", "energy_eV": -0.03, "lengths_Å": {"H65–H66": 0.74, "H66–Mo52": 3.94, "H65–Mo64": 4.05}}, {"state": "intermediate 1", "is": "a minimum", "energy_eV": -0.5, "lengths_Å": {"H65–H66": 0.87, "H66–Mo52": 1.89, "H65–Mo64": 3.03}, "bonded_neighbours_Å": {"Mo52": "H66 1.89, H65 1.89, 10 Mo at 2.72 to 3.15", "Mo64": "10 Mo at 2.65 to 3.15", "H65": "H66 0.87, Mo52 1.89", "H66": "H65 0.87, Mo52 1.89"}, "bader_charges_e": {"Mo52": 0.09, "Mo64": -0.04, "H65": -0.09, "H66": -0.09, "sum over the atoms from the gas": -0.17}, "work_function_eV": 4.61, "dipole_e_Å": 0.15, "other_bonds_since_the_reactants": "Mo52–H65 formed"}, {"state": "the saddle", "is": "a saddle", "energy_eV": -0.45, "lengths_Å": {"H65–H66": 1.06, "H66–Mo52": 1.79, "H65–Mo64": 2.44}, "imaginary_wavenumber_per_cm": 772, "bonded_neighbours_Å": {"Mo52": "H66 1.79, H65 1.81, 10 Mo at 2.69 to 3.19", "Mo64": "10 Mo at 2.66 to 3.15", "H65": "Mo52 1.81", "H66": "Mo52 1.79"}, "bader_charges_e": {"Mo52": 0.17, "Mo64": 0.02, "H65": -0.17, "H66": -0.18, "sum over the atoms from the gas": -0.35}, "work_function_eV": 4.68, "dipole_e_Å": 0.11}, {"state": "the path's end", "is": "a minimum", "energy_eV": -1.62, "lengths_Å": {"H65–H66": 2.76, "H66–Mo52": 2.02, "H65–Mo64": 2.05}, "bonded_neighbours_Å": {"Mo52": "H65 1.92, H66 2.02, 10 Mo at 2.68 to 3.14", "Mo64": "H65 2.05, 10 Mo at 2.66 to 3.13", "H65": "Mo52 1.92, Mo49 2.02, Mo64 2.05", "H66": "Mo51 1.92, Mo52 2.02, Mo63 2.03"}, "bader_charges_e": {"Mo52": 0.27, "Mo64": 0.1, "H65": -0.49, "H66": -0.49, "sum over the atoms from the gas": -0.98}, "work_function_eV": 4.74, "dipole_e_Å": 0.07, "other_bonds_since_the_reactants": "Mo49–H65, Mo51–H66, Mo52–H65 and Mo63–H66 formed"}], "vibrations_at_its_top": {"method": "r²SCAN+rVV10, harmonic, with imaginary wavenumbers written as negative", "moving_atoms": "H2", "zero_point_energy_less_the_reactants_eV": -0.01, "wavenumbers_per_cm": [1759, 1656, 413, 345, 169, -773]}, "positions_Å": {"the saddle": "Mo52 4.51 2.51 12.66; Mo64 1.82 2.58 12.61; H65 3.63 2.47 14.24; H66 4.61 2.10 14.40", "the path's end": "Mo49 3.61 5.14 12.61; Mo51 5.47 -0.01 12.60; Mo52 4.54 2.56 12.63; Mo63 2.72 0.00 12.60; Mo64 1.77 2.61 12.60; H65 3.25 3.48 13.72; H66 4.18 0.88 13.70"}}], "rates": {"about": "Rates are by transition-state theory, from each named method's energies on r²SCAN+rVV10's structures, with a value for each temperature. The spread is the range of the methods' logarithms. rev-vdW-DF2 and optB88-vdW are close kin, so their agreement shows little. Gases are ideal, with their translation, rigid rotation, symmetry number and spin. Calculated vibrations are r²SCAN+rVV10's harmonic ones, of the whole molecule and of the surface's light atoms that it engages. A small imaginary one counts as real, and any under 50 cm⁻¹ is raised to that. Every site is taken to cover 0.2 nm², to match the calculated one, to ignore its neighbours and to trap each molecule that strikes it while it's empty. Desorption follows from that by detailed balance. “At once” marks a constant over kT/h, about 10¹³ s⁻¹, where this theory fails and no spread is given. A reaction's rate is how fast an unreacted site is converted for good, if that were its only reaction. A product can fall back until its by-product leaves, or until a further step uses it up, which is assumed to take a second. Only the time that a site spends unreacted is counted, so a rate can exceed that step's. An H atom that splits off an arriving molecule on a metal is assumed not to return. The rate includes the wait for a molecule, so it can't exceed the collisions, and methods that all reach that limit may still differ on the barrier. Tunnelling, other conformers and a weakly bound molecule's free gliding are left out, so the spread isn't the whole error. These are single steps on an ideal face, and not rates of growth.", "celsius": [150, 250, 350, 450], "gas_pressure_Pa": 10, "log10_collisions_with_a_site_per_second": [5.3, 5.2, 5.2, 5.1], "the_whole_molecule": {"vibrations": "calculated", "entropy_of_adsorption_J_per_mol_K_at_250_C_and_1_bar": -106, "desorption": {"log10_prefactor_per_second_at_250_C": 14.5, "arrhenius_activation_energy_eV_at_250_C": {"r²SCAN+rVV10": 0.45, "rev-vdW-DF2": 0.35, "optB88-vdW": 0.3}, "log10_rate_constant_per_second": {"r²SCAN+rVV10": [9.2, 10.2, 10.9, 11.4], "rev-vdW-DF2": [10.3, 11.1, 11.7, 12.0], "optB88-vdW": [10.9, 11.6, 12.1, 12.4], "spread": [1.7, 1.4, 1.2, 1.0]}}, "log10_share_of_sites_taken_if_it_did_not_react": {"r²SCAN+rVV10": [-3.9, -5.0, -5.7, -6.2], "rev-vdW-DF2": [-5.1, -5.9, -6.5, -6.9], "optB88-vdW": [-5.7, -6.4, -6.9, -7.3], "spread": [1.8, 1.4, 1.2, 1.1]}}, "reactions": [{"equation": "H₂ → H* + H*", "note": "By r²SCAN+rVV10 at 350 °C its H could return within a second, so its rate holds only if that H is carried off.", "vibrations": "calculated", "over_its_transition_state_from_the_bound_molecule": {"log10_rate_constant_per_second": {"r²SCAN+rVV10": ["at once", "at once", 13.1, 13.1], "rev-vdW-DF2": [12.9, 12.9, 12.9, 12.9], "optB88-vdW": [12.7, 12.7, 12.8, 12.8], "spread": [null, null, 0.3, 0.3]}}, "log10_reverse_rate_constant_per_second": {"r²SCAN+rVV10": [0.4, 3.1, 4.9, 6.2], "rev-vdW-DF2": [1.6, 4.1, 5.7, 6.9], "optB88-vdW": [1.7, 4.1, 5.8, 6.9], "spread": [1.3, 1.0, 0.9, 0.7]}, "log10_chance_that_a_colliding_molecule_reacts_before_it_leaves": {"r²SCAN+rVV10": [0.0, 0.0, 0.0, 0.0], "rev-vdW-DF2": [0.0, 0.0, 0.0, -0.1], "optB88-vdW": [0.0, 0.0, -0.1, -0.1], "spread": [0.0, 0.0, 0.1, 0.1]}, "log10_rate_per_site_per_second": {"r²SCAN+rVV10": [5.3, 5.2, 5.2, 5.1], "rev-vdW-DF2": [5.3, 5.2, 5.1, 5.1], "optB88-vdW": [5.2, 5.2, 5.1, 5.0], "spread": [0.1, 0.0, 0.1, 0.1]}}]}, "run_times": ["placing of the adsorbate's starts, by geometry alone: 1 s on 4 vCPUs (AMD EPYC).", "relaxations with a learned potential, and not DFT, 2 runs (66 atoms): 1 to 11 s each on one shared H100.", "anneals by molecular dynamics, and relaxations with a learned potential, and not DFT, 2 runs (66 atoms): 32 to 51 s each on one shared H100.", "search for poses with the learned potential PET-MAD-S 1.6.0 and D3 (66 atoms): 270 s on 16 vCPUs (AMD EPYC).", "r²SCAN+rVV10 relaxation, with the learned potential PET-MAD choosing the steps, 8 runs (64 to 66 atoms): 84 to 502 s each on 16 vCPUs (AMD EPYC).", "r²SCAN+rVV10 single point, with a search for lower electronic states, 7 runs (64 to 66 atoms): 353 to 467 s each on 16 vCPUs (AMD EPYC).", "r²SCAN+rVV10 relaxation of a molecule in the DFT code, with the learned potential PET-MAD choosing the steps (2 atoms): 15 s on 8 vCPUs (AMD EPYC).", "r²SCAN+rVV10 single point of a molecule in the DFT code, with a search for lower electronic states, 2 runs (2 atoms): 15 to 16 s each on 8 vCPUs (AMD EPYC).", "search for the step's paths with the learned potential PET-MAD and D3(BJ) (66 atoms): 651 s on 16 vCPUs (AMD EPYC).", "r²SCAN+rVV10 search for saddles and their ends in the DFT code, with the learned potential PET-MAD choosing the steps (66 atoms): 3,190 s on 16 vCPUs (AMD EPYC).", "rev-vdW-DF2 single point of a molecule in the DFT code, with a search for lower electronic states (2 atoms): 9 s on 8 vCPUs (AMD EPYC).", "optB88-vdW single point of a molecule in the DFT code, with a search for lower electronic states (2 atoms): 10 s on 8 vCPUs (AMD EPYC).", "RPBE single point of a molecule in the DFT code, with a search for lower electronic states (2 atoms): 5 s on 8 vCPUs (AMD EPYC).", "rev-vdW-DF2 single point, with a search for lower electronic states, 2 runs (64 to 66 atoms): 221 to 230 s each on 16 vCPUs (AMD EPYC).", "optB88-vdW single point, with a search for lower electronic states, 2 runs (64 to 66 atoms): 253 to 258 s each on 16 vCPUs (AMD EPYC).", "RPBE single point, with a search for lower electronic states, 2 runs (64 to 66 atoms): 196 to 244 s each on 16 vCPUs (AMD EPYC).", "r²SCAN+rVV10 single point, with a search for lower electronic states, 2 runs (64 to 66 atoms): 444 to 507 s each on 32 vCPUs (AMD EPYC).", "rev-vdW-DF2 single points on 3 structures in the DFT code, with a search for lower electronic states (66 atoms): 599 s on 16 vCPUs (AMD EPYC).", "optB88-vdW single points on 3 structures in the DFT code, with a search for lower electronic states (66 atoms): 708 s on 16 vCPUs (AMD EPYC).", "RPBE single points on 3 structures in the DFT code, with a search for lower electronic states (66 atoms): 607 s on 16 vCPUs (AMD EPYC).", "r²SCAN+rVV10 single points on 3 structures in the DFT code, with a search for lower electronic states (66 atoms): 1,263 s on 32 vCPUs (AMD EPYC).", "r²SCAN+rVV10 force constants by finite differences in the DFT code, 3 runs (66 atoms): 334 to 373 s each on 16 vCPUs (AMD EPYC).", "r²SCAN+rVV10 force constants by finite differences in the DFT code (2 atoms): 29 s on 8 vCPUs (AMD EPYC)."]}